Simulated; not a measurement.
{"formula": "FePd2Se2", "space_group": "Ibam", "property": "relaxed structure and formation energy", "method": {"name": "r²SCAN", "program": "dft", "known_error": "On magnetic metals in our tests, it missed measured formation enthalpies by 0.08 eV per atom and volumes by 2% on average. Its competing phases and elements may have used any of our builds. Put on one zero, their energies agreed within 0.13 meV per atom in nine of ten, but about one magnetic run in fifty ended in another state."}, "notes": ["A learned potential took the relaxation's first steps, and DFT finished it. No distortion of lower symmetry was looked for, except any that an order of spins or orbitals brings, so the crystal may be unstable against one.", "The hull is built from a list of measured and predicted phases of these elements, in the same method. Most of those were relaxed by a learned potential and then loosely by DFT, which in a few left the potential's cell as it was.", "In our tests the cohesive energies of 22 transition metals missed by 0.4 eV per atom on average, and a compound carries its elements' errors in proportion.", "The states at the Fermi level are averaged over about 0.1 eV.", "Our list of phases has no other structure of this formula, so none was compared.", "r²SCAN can give a metal moments that are too large, or that the real one lacks, and can choose the wrong order."], "caution": "Some of these results are doubtful; see the notes after them.", "structure": {"cell": {"a": 6.147, "b": 10.888, "c": 4.985}, "sites": [["Fe", "4a", 0, 0, 0.25], ["Pd", "8j", 0.1249, 0.3907, 0], ["Se", "8j", 0.2185, 0.1453, 0]], "relaxed_in": "r²SCAN", "before_relaxation": {"source": "a calculated one from the Materials Project", "space_group": "Ibam", "cell": {"a": 5.95, "b": 10.709, "c": 5.099}, "sites": [["Fe", "4a", 0, 0, 0.25], ["Pd", "8j", 0.12, 0.3887, 0], ["Se", "8j", 0.2018, 0.1439, 0]]}}, "values": {"formation_energy_eV_per_atom": -0.26, "energy_above_hull_meV_per_atom": 90, "cohesive_energy_eV_per_atom": 3.84, "band_gap_eV": 0.0, "states_at_fermi_level_per_eV_per_atom": 0.47, "unenhanced_sommerfeld_coefficient_mJ_per_K2_per_mol_of_atoms": 1.12, "density_g_per_cm3": 8.49, "volume_Å3_per_atom": 16.68, "magnetic_order": "antiferromagnetic", "kind_of_order_is_decided_in_this_method": true, "net_moment_μB_per_formula_unit": 0.0, "dimensions_of_bonding": 3, "is_polar": false, "nearest_neighbours_Å": {"Fe–Se": 2.42, "Pd–Se": 2.53}, "neighbours": {"Fe": "4 Se at 2.42 Å, 2 Fe at 2.49 Å and 4 Pd at 2.88 Å [FeSe₄ tetrahedron, angles 98 to 118°]", "Pd": "5 Se at 2.53 to 2.93 Å, 3 Pd (1 at 2.83 and 2 at 2.93 Å) and 2 Fe at 2.88 Å", "Se": "2 Fe at 2.42 Å and 5 Pd at 2.53 to 2.93 Å"}, "lowest_mixture_of_other_formulas": [{"formula": "Pd17Se15", "space_group": "Pm-3m", "share_of_atoms": 0.545, "formation_energy_eV_per_atom": -0.375, "structure_is_from": "the Materials Project"}, {"formula": "FeSe", "space_group": "P4/nmm", "share_of_atoms": 0.289, "formation_energy_eV_per_atom": -0.411, "structure_is_from": "the Materials Project"}, {"formula": "FePd2", "space_group": "I4/mmm", "share_of_atoms": 0.166, "formation_energy_eV_per_atom": -0.161, "structure_is_from": "Alexandria"}], "energy_above_that_mixture_meV_per_atom": 90}, "notes_on_the_results": {"notes": ["Through its 4 Se, Fe shares edges with 2 Fe and 4 Pd, and corners with 12 Pd. Through its 5 Se, Pd shares edges with 2 Fe and 7 Pd, and corners with 6 Fe and 6 Pd (Pd–Se–Pd 111 to 173°).", "The formation energy is relative to ferromagnetic bcc Fe, fcc Pd (ferromagnetic in r²SCAN, unlike the real metal; the moments lower that metal by about 10 meV per Pd atom) and trigonal Se.", "The relaxed crystal is itself among the listed phases, one from the Materials Project, and the Materials Project or the COD lists a sample in its space group.", "In its magnetic order, a distortion strains the crystal by up to 0.5% and shifts atoms by up to 0.06 Å, which is averaged out in the structure that is given."]}, "run_times": {"relaxation_and_ground_state": ["r²SCAN single point, 4 runs (10 atoms): from 7 s (256 k-points, light settings) to 33 s (256 k-points, spin-polarised, light settings) on 4 vCPUs (AMD EPYC), summing to 74 s.", "r²SCAN single point, 11 runs (spin-polarised): from 13 s (20 atoms, 128 k-points, light settings) to 57 s (20 atoms, 320 k-points) on 16 vCPUs (AMD EPYC), summing to 5.2 min.", "r²SCAN relaxation, 6 runs: from 13 s (10 atoms, 240 k-points, 7 steps) to 83 s (20 atoms, 135 k-points, spin-polarised, 7 steps) on 16 vCPUs, summing to 4.3 min.", "r²SCAN single point with band energies (20 atoms, 320 k-points, bands at 384 k-points, spin-polarised): 2.1 min on 16 vCPUs (AMD EPYC).", "Together these used 3.2 vCPU-hours."]}}